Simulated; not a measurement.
{"formula": "GdRh2B2C", "space_group": "I4/mmm", "property": "orbital make-up of the electronic states", "method": {"name": "r²SCAN, with Löwdin's projections of the states", "program": "our DFT code", "known_error": "In our tests on 61 crystals, our DFT code and VASP agreed within 0.05 eV on a centre and 1 point on a share nine times in ten, but another choice of orbitals often changes a share by 10 to 60% of itself, and typically moves a centre by 0.1 eV, or by 0.3 for an early metal's d and 0.7 for a metal's p."}, "notes": ["Our DFT code projects the states on free atoms' orbitals, made orthogonal by Löwdin's method, and our own script averages over energy, so counts and shares are approximate.", "A shell's centre is the mean energy of the middle 80% of its filled states, over all its element's atoms, and its marks are the means around their 10% and 90% points. Its count includes its share of the bonds, so a formally empty shell has one too.", "r²SCAN puts Gd's filled 4f states about 3 eV too high, and its empty ones too low.", "Energies are from the Fermi level, and states are counted down to −12 eV, or −17 for Gd 5d, B 2p and C 2p. A shell may have gaps between its marks, so its centre is a mean and needn't be a level. Weight in a distant band can pull a mark far out, and the centre too.", "Densities of states are of both spins, and are converged to about 5%, except beside narrow peaks and in dips. Those at the Fermi level are averaged over about 0.1 eV, so beside a steep edge they take in its tail.", "The rest of the states lies in shells that aren't named, such as most elements' outer s, or in no orbital, as between the atoms. Most metals' empty p shells aren't projected on, so their neighbours' counts and shares take in part of that weight.", "The d shell of Gd is wide enough to take in part of the neighbours' states, so its weight in the filled states and at the Fermi level can be too high.", "These states are calculated without spin–orbit coupling, which would split Gd 4f.", "The remaining notes are on the crystal's structure and ground state.", "r²SCAN can choose the wrong magnetic order in a metal."], "caution": "The crystal's structure or ground state is in some doubt; see the notes after the results.", "values": {"filled_shells": {"Gd 5d": {"electrons_per_atom": 1.7, "centre_eV": -3.22, "lower_mark_eV": -9.8, "upper_mark_eV": -0.6}, "Gd 4f": {"electrons_per_atom": 7.1, "centre_eV": -4.96, "lower_mark_eV": -5.1, "upper_mark_eV": -4.8}, "Rh 4d": {"electrons_per_atom": 8.2, "centre_eV": -2.64, "lower_mark_eV": -5.5, "upper_mark_eV": -0.7}, "B 2p": {"electrons_per_atom": 2.4, "centre_eV": -4.49, "lower_mark_eV": -8.4, "upper_mark_eV": -1.7}, "C 2p": {"electrons_per_atom": 3.3, "centre_eV": -4.21, "lower_mark_eV": -9.1, "upper_mark_eV": -0.7}}, "states_at_the_fermi_level_per_eV_per_atom": 0.33, "mean_states_per_eV_per_atom_in_ranges_from_the_fermi_level": {"−1.5 to 0 eV": 0.81, "−0.3 to 0 eV": 0.4, "0 to 0.3 eV": 0.24, "0 to 1.5 eV": 0.2}, "shares_at_the_fermi_level_percent": {"Rh 4d": 50, "B 2p": 15, "C 2p": 14, "Gd 5d": 12, "Gd 4f": 2, "the rest": 7}, "states_at_the_fermi_level_per_eV_per_atom_of_its_element": {"Gd 5d": 0.24, "Gd 4f": 0.035, "Rh 4d": 0.5, "B 2p": 0.15, "C 2p": 0.27}}, "structure": {"cell": {"a": 3.79, "c": 10.323}, "sites": [["Gd", "2a", 0, 0, 0], ["Rh", "4d", 0, 0.5, 0.25], ["B", "4e", 0, 0, 0.3552], ["C", "2b", 0, 0, 0.5]], "relaxed_in": "r²SCAN", "starting_structure": "a calculated one from the Materials Project"}, "ground_state": {"method": "r²SCAN", "program": "our DFT code", "energy_above_hull_meV_per_atom": 0, "magnetic_order": "ferromagnetic", "kind_of_order_is_decided_in_this_method": false}, "notes_on_the_results": {"notes": ["Within 1.5 eV of the Fermi level the density of states, per eV and atom and averaged over about 0.1 eV, is highest (1.09) at −1.35 eV. It stays above half of that from −2.03 to −0.38 eV, which reaches beyond those 1.5 eV. Within 1.5 eV of the Fermi level it is lowest (0.15) at +0.70 eV.", "The remaining notes are on the crystal's structure and ground state.", "The magnetic order is undecided, since the lowest states are too close to rank with confidence."]}, "run_times": {"this_property": ["Our DFT code, r²SCAN single point with density of states (6 atoms, 10×10×10 k-mesh, 18×18×18 k-mesh for the density of states, spin-polarised): 37 s on 16 vCPUs (AMD EPYC)."]}}